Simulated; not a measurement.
{"formula": "MnRuIrGa", "space_group": "F-43m", "property": "relaxed structure and formation energy", "method": {"name": "r²SCAN", "program": "dft", "known_error": "On magnetic metals in our tests, it missed measured formation enthalpies by 0.08 eV per atom and volumes by 2% on average. Its competing phases and elements may have used any of our builds. Put on one zero, their energies agreed within 0.13 meV per atom in nine of ten, but about one magnetic run in fifty ended in another state."}, "notes": ["A learned potential took the relaxation's first steps, and DFT finished it. No distortion of lower symmetry was looked for, except any that an order of spins or orbitals brings, so the crystal may be unstable against one.", "The values with spin–orbit coupling rest on a further run, with no atom moved and the spins started along c. All the others leave it out.", "The hull is built from a list of measured and predicted phases of these elements, in the same method. Most of those were relaxed by a learned potential and then loosely by DFT, which in a few left the potential's cell as it was.", "In our tests the cohesive energies of 22 transition metals missed by 0.4 eV per atom on average, and a compound carries its elements' errors in proportion.", "The states at the Fermi level are averaged over about 0.1 eV.", "Our list of phases has no other structure of this formula, so none was compared.", "r²SCAN can give a metal moments that are too large, or that the real one lacks, and can choose the wrong order."], "structure": {"cell": {"a": 6.005}, "sites": [["Mn", "4a", 0, 0, 0], ["Ru", "4c", 0.25, 0.25, 0.25], ["Ir", "4d", 0.75, 0.75, 0.75], ["Ga", "4b", 0.5, 0.5, 0.5]], "relaxed_in": "r²SCAN", "before_relaxation": {"source": "a calculated one from the Alexandria database", "space_group": "F-43m", "cell": {"a": 6.037}, "sites": [["Mn", "4a", 0, 0, 0], ["Ru", "4c", 0.25, 0.25, 0.25], ["Ir", "4d", 0.75, 0.75, 0.75], ["Ga", "4b", 0.5, 0.5, 0.5]]}}, "values": {"formation_energy_eV_per_atom": -0.453, "energy_above_hull_meV_per_atom": 0, "cohesive_energy_eV_per_atom": 5.32, "band_gap_eV": 0.0, "states_at_fermi_level_per_eV_per_atom": 0.51, "unenhanced_sommerfeld_coefficient_mJ_per_K2_per_mol_of_atoms": 1.2, "density_g_per_cm3": 12.82, "volume_Å3_per_atom": 13.53, "magnetic_order": "antiferromagnetic", "kind_of_order_is_decided_in_this_method": true, "net_moment_μB_per_formula_unit": 0.0, "formation_energy_with_spin_orbit_eV_per_atom": -0.444, "band_gap_with_spin_orbit_eV": 0.0, "states_at_fermi_level_with_spin_orbit_per_eV_per_atom": 0.52, "dimensions_of_bonding": 3, "is_polar": false, "nearest_neighbours_Å": {"Mn–Ir": 2.6, "Mn–Ru": 2.6, "Ru–Ga": 2.6}, "neighbours": {"Mn": "4 Ru at 2.60 Å, 4 Ir at 2.60 Å and 6 Ga at 3.00 Å", "Ru": "4 Mn at 2.60 Å, 4 Ga at 2.60 Å and 6 Ir at 3.00 Å", "Ir": "4 Mn at 2.60 Å, 4 Ga at 2.60 Å and 6 Ru at 3.00 Å", "Ga": "4 Ru at 2.60 Å, 4 Ir at 2.60 Å and 6 Mn at 3.00 Å"}, "lowest_mixture_of_other_formulas": [{"formula": "MnIr", "space_group": "P4/mmm", "share_of_atoms": 0.333, "formation_energy_eV_per_atom": -0.471, "structure_is_by_analogy": true}, {"formula": "RuIrGa2", "space_group": "Fm-3m", "share_of_atoms": 0.333, "formation_energy_eV_per_atom": -0.46, "structure_is_from": "the Materials Project"}, {"formula": "Ru2MnGa", "space_group": "Fm-3m", "share_of_atoms": 0.333, "formation_energy_eV_per_atom": -0.337, "structure_is_from": "the Materials Project"}], "energy_above_that_mixture_meV_per_atom": -29}, "notes_on_the_results": {"notes": ["The formation energy is relative to antiferromagnetic δ-Mn (lower in r²SCAN than its usual form), hcp Ru, fcc Ir and α-Ga.", "The relaxed crystal is itself among the listed phases, one from Alexandria."]}, "run_times": {"relaxation_and_ground_state": ["The learned potential PET-OMat, first guess at the structure, which DFT may not use (4 atoms): 9 s on 4 vCPUs (AMD EPYC).", "r²SCAN single point, 8 runs (spin-polarised): from 7 s (4 atoms, 6×6×6 k-mesh) to 36 s (16 atoms, 216 k-points, light settings) on 4 vCPUs (AMD EPYC), summing to 2.3 min.", "r²SCAN relaxation (4 atoms, 9×9×9 k-mesh, spin-polarised, 4 steps): 13 s on 4 vCPUs (AMD EPYC).", "r²SCAN relaxation, 2 runs (spin-polarised): 11 s (8 atoms, 392 k-points, 5 steps) and 12 s (4 atoms, 16×16×16 k-mesh, 3 steps) on 16 vCPUs (AMD EPYC).", "r²SCAN single point with band energies (8 atoms, 864 k-points, bands at 213 k-points, spin-polarised): 21 s on 16 vCPUs (AMD EPYC).", "r²SCAN single point with density of states (8 atoms, 196 k-points, 1,568-point k-mesh for the density of states, spin-polarised): 16 s on 16 vCPUs (AMD EPYC).", "r²SCAN+SOC single point with density of states (8 atoms, 196 k-points, 1,568-point k-mesh for the density of states): 45 s on 16 vCPUs (AMD EPYC).", "Together these used 39 vCPU-minutes."]}}